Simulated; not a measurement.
{"formula": "Cs2KMgF6", "space_group": "Fm-3m", "property": "refractive index and optical absorption", "method": {"name": "r²SCAN by independent particles, moved to HSE06's gap, without excitons, local fields, phonons or spin–orbit coupling", "program": "dft", "known_error": "Our tests don't cover a spectrum that fails its checks."}, "notes": ["The remaining notes are on the crystal's structure and ground state.", "By the formula's charges, its anions' p bands have holes, which r²SCAN tends to spread too far. A real crystal would probably trap those, on single anions or between two, and so have a wider gap.", "r²SCAN can choose the wrong magnetic order, or give one to a crystal that really has none."], "caution": "Some of these results are doubtful; see the notes after them.", "structure": {"cell": {"a": 9.078}, "sites": [["Cs", "8c", 0.25, 0.25, 0.25], ["K", "4a", 0, 0, 0], ["Mg", "4b", 0.5, 0.5, 0.5], ["F", "24e", 0.2825, 0, 0]], "relaxed_in": "r²SCAN", "starting_structure": "a calculated one from the Alexandria database"}, "values": {"refractive_index_at_589_nm": null, "onset_of_direct_absorption_at_1_per_μm_eV": null}, "ground_state": {"method": "r²SCAN", "program": "dft", "energy_above_hull_meV_per_atom": 50, "magnetic_order": "antiferromagnetic", "kind_of_order_is_decided_in_this_method": false}, "notes_on_the_results": {"notes": ["The unshifted direct gap is under 0.15 eV. The dipoles grow as one over that gap, and a shift doesn't shrink them, so the absorption near the edge can be far too high. So none of the figures in these notes is given as a value.", "Optical spectrum by independent particles, in the DFT code with r²SCAN, without excitons, local fields, phonons or spin–orbit coupling. Every transition is moved up by 0.54 eV, which makes the least direct gap 0.64 eV, as in HSE06. That is also its band gap, to within 0.02 eV.", "The transition across r²SCAN's least direct gap is forbidden or nearly so: its Kane energy 2|p|²/m is under 0.01 eV. No transition at that point up to 3.0 eV higher has a mean Kane energy of 1 eV. But absorption is strong just above that gap, from transitions at other k-points, so this one doesn't describe the edge, which is given no Kane energy.", "Averaged over polarisations, absorption reaches 1 per μm (10⁴ cm⁻¹) at 0.64 eV, which is 0.01 eV above the band gap of 0.63 eV, and 10 per μm at 0.64 eV. At 589 nm (2.10 eV) it is 18 per μm.", "Up to 8 eV, the mean ε₂, smoothed by 0.1 eV, has peaks of 9.9 at 0.9 eV, 0.56 at 1.5 eV, 1.5 at 2.0 eV and 0.24 at 5.2 eV.", "With the ions held, the mean permittivity is 5.97 in the static limit, for a long-wave index of 2.44 and a birefringence of 0.291. At 589 nm the mean refractive index is 0.58, with a birefringence of 0.569. That photon's energy lies above the direct gap, so the index there is the real part of a complex one, and can change fast with the wavelength. The mean index doesn't rise from 656 nm to 486, where it is 1.49 and 1.20, so it has no Abbe number.", "Sunlight (AM1.5G) offers 61.3 mA/cm² above the band gap of 0.63 eV, of which a film 500 nm thick on a mirror, with no reflection at its front, absorbs 47.2. With only the radiative loss of a perfect absorber with that gap, the film's efficiency would be 15.3%.", "The shift exceeds the gap that it corrects, so the strength of the absorption near the edge is uncertain. In a magnet one shift for all transitions is crude, and those within an ion's own shell, which colour many such crystals, are missing. Its magnetic order, with its orbitals, has less symmetry than the given structure, and so adds to any difference between polarisations. Domains, or warmth, would average that part out.", "The order of its spins splits polarisations that the given structure makes alike, so the spread of the onsets is unsure, and the birefringence may owe something to that order.", "The remaining notes are on the crystal's structure and ground state.", "The magnetic order is undecided, since the lowest states are too close to rank with confidence."]}, "run_times": {"this_property": ["HSE06 single point with band energies, 2 runs (20 atoms, 25 k-points, spin-polarised): 35 s (bands at 5 k-points) and 39 s (bands at 6 k-points) on 16 vCPUs (Intel Xeon).", "r²SCAN single point with independent-particle optics (20 atoms, 256 k-points, 153 bands, k·p interpolation between the k-points, spin-polarised): 91 s on 16 vCPUs (Intel Xeon).", "r²SCAN single point with independent-particle optics (20 atoms, 256 k-points, 1 k-point for the optics, 25 empty bands, spin-polarised): 29 s on 16 vCPUs (Intel Xeon).", "Together these used 52 vCPU-minutes."]}}